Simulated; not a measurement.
{"formula": "Ba2In4Ga3Ge", "space_group": "P-4m2", "property": "Bader charges", "method": {"name": "r²SCAN, with Bader's analysis of the density", "program": "our DFT code", "known_error": "In our tests on over 100 crystals, our DFT code's and VASP's mean charges of an element differed by 0.01 e in the median, and by about 0.3 e at most, in perchlorates, where our DFT code's match a calculation with all the electrons."}, "notes": ["Sites are numbered by element in the order of the structure's list, and are given only where an element's atoms differ by 0.05 e or more.", "A Bader charge is not an oxidation state: in a salt it's usually smaller, and in an alloy it also counts how the atoms share the space.", "Our own script averages the atoms' charges, and gives any maximum of the density on a bond between two like atoms of a non-metal or metalloid to those atoms.", "Electrons between the atoms, as in an electride, count as an atom's unless the density has a maximum there."], "values": {"mean_charges_e": {"Ba": 1.26, "In": -0.12, "Ga": -0.46, "Ge": -0.66}, "charges_of_unlike_sites_e": {"Ga1": -0.38, "Ga2": -0.5}, "mean_basin_volumes_Å3": {"Ba": 28.4, "In": 26.9, "Ga": 24.7, "Ge": 26.5}}, "structure": {"cell": {"a": 4.874, "c": 11.151}, "sites": [["Ba", "2g", 0, 0.5, 0.2572], ["In", "1a", 0, 0, 0], ["In", "1b", 0.5, 0.5, 0], ["In", "2g", 0, 0.5, 0.6252], ["Ga", "1c", 0.5, 0.5, 0.5], ["Ga", "2g", 0, 0.5, 0.8682], ["Ge", "1d", 0, 0, 0.5]], "relaxed_in": "r²SCAN", "starting_structure": "a calculated one from the Alexandria database"}, "ground_state": {"method": "r²SCAN", "program": "our DFT code", "energy_above_hull_meV_per_atom": 40, "magnetic_order": "none"}, "run_times": {"this_property": ["Our DFT code, r²SCAN single point with Bader charges (10 atoms, 300 k-points): 28 s on 4 vCPUs (AMD EPYC)."]}}